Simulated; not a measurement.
{"formula": "PuNbO6", "space_group": "R-3", "property": "band gap", "method": {"name": "HSE06, without phonons or spin–orbit coupling", "program": "dft", "known_error": "We have no test on such magnets, and in our tests on four magnetic dioxides of actinides HSE06 missed the measured gap by 0.3 eV on average."}, "notes": ["Whether the gap is direct is judged in the zone of the magnetic cell, which is twice as large as the crystal's primitive cell and folds its bands.", "Spin–orbit coupling, which is left out, splits a partly filled f shell, and may change this gap markedly.", "The remaining notes are on the crystal's structure and ground state.", "A partly filled 5f shell has several states in r²SCAN, and a calculation can end in one that is up to 0.1 eV per atom above the lowest, with another gap and another ranking of the magnetic orders.", "r²SCAN puts the filled 5f levels of plutonium too high and the empty ones too low, so the real gap may be much wider than r²SCAN's, as it was by 1.5 to 2 eV in our tests of three dioxides.", "r²SCAN can choose the wrong magnetic order, or give one to a crystal that really has none."], "caution": "The crystal's structure or ground state is in some doubt; see the notes after the results.", "structure": {"cell": {"a": 5.387, "c": 13.715}, "sites": [["Pu", "3a", 0, 0, 0], ["Nb", "3b", 0, 0, 0.5], ["O", "18f", 0.0016, 0.4174, 0.2497]], "relaxed_in": "r²SCAN", "starting_structure": "a calculated one from the Alexandria database"}, "values": {"band_gap_eV": 2.29, "gap_type": "indirect", "least_direct_gap_eV": 2.42, "band_gap_with_spin_orbit_eV": null}, "ground_state": {"method": "r²SCAN", "program": "dft", "energy_above_hull_meV_per_atom": 168, "band_gap_eV": 1.38, "band_gap_with_spin_orbit_eV": 1.22, "magnetic_order": "antiferromagnetic"}, "notes_on_the_results": {"notes": ["HSE06 with spin–orbit coupling isn't set up here for magnets. The change that the coupling makes in r²SCAN would leave a gap of 2.13 eV, but what it does to this partly filled shell there needn't hold in HSE06.", "The remaining notes are on the crystal's structure and ground state.", "The ground state's moments on plutonium are the spins alone, without the orbital moments that spin–orbit coupling brings. The real moments on plutonium, and their order, may be quite different, or they may vanish."]}, "run_times": {"this_property": ["HSE06 single point with band energies, 2 runs (16 atoms, 32 k-points, bands at 5 k-points, spin-polarised): 2.7 to 3.1 min each on 16 vCPUs (AMD EPYC).", "PBEsol+U single point, 2 runs (16 atoms, 12 k-points, spin-polarised): 12 to 16 s each on 4 vCPUs (Intel Xeon).", "PBEsol+U search for the lowest filling of the orbitals (16 atoms, 12 k-points, spin-polarised, light settings): 25 s on 4 vCPUs (Intel Xeon).", "Together these used 97 vCPU-minutes."]}}